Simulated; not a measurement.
{"step": "Ti(cyclo[CCHCHCHCH])(Cp)* → Ti(Cp)* + cyclo[CCHCHCHCH]*", "abbreviations": {"Cp": "cyclopentadienyl, C5H5"}, "face": "C54-TiSi₂(111)", "about": "Part of a network of reactions for the thermal atomic layer deposition of TiSi2 on itself. The slab was cut from the crystal at rev-vdW-DF2's lattice (a = 4.805, b = 8.267, c = 8.541 Å), and is 6.9 Å thick, with its lowest 42% of atoms held and Si outermost. In rev-vdW-DF2 it had the lowest surface energy of 26 endings of 9 low-index faces that aren't polar, each in its smallest cell, at chemical potentials midway between those of the film's equilibria with its two neighbouring solids. In rev-vdW-DF2's tests of this slab with Cl, CO and an adatom, a finer k-mesh than the energies' moved an energy of adsorption by up to 0.01 eV (1.1%), a wider cell (where the site was the same) by 0.006 eV (0.5%), and more held layers by 0.04 eV (3.5%), where the percentages are of those energies' mean size. The film is taken to be this form of the crystal, though it may grow in another, or be amorphous.", "method": "Plane-wave PAW DFT in our DFT code. rev-vdW-DF2 made the structures and vibrations, from starts that learned potentials proposed, and r²SCAN+rVV10, optB88-vdW and RPBE are single points on those structures. optB88-vdW is close kin to rev-vdW-DF2, so their agreement shows little, and RPBE has no dispersion, so it binds large fragments too weakly. A star marks what is adsorbed. Each fragment is alone in its cell on a clean face, where a film that grows is crowded and rough. Energies are electronic, with no zero-point energy unless they say so. The slab is Ti32Si64, with its lowest 40 atoms held, in a cell of 1.82 nm² by 25 Å, with a dipole correction. Its k-mesh is 2×2 shifted for structures and 2×2 shifted for energies, which are extrapolated from a Gaussian smearing of 0.2 eV. Each energy had a search for lower electronic states. rev-vdW-DF2's also tested for a magnet, and the other methods have spin only where it found one. Wavenumbers are with the slab held still, so by the reduced mass the stretch of a bond to one of its atoms is too low, by up to about half where that atom is much the lighter. Reactants and products are each at their lowest found, and apart, from runs that aren't among those timed here. Atoms count as bonded within 1.22 times the sum of their covalent radii plus 0.1 Å, and hollows of different stacking aren't told apart.", "search": "The learned potential PET-MAD began 32 scans, and refined the lowest, which it also tried at 24 other places. Another learned potential climbed from 32 copies of the lowest tops. DFT tried 2 of the lowest paths, and a lower one may exist. Moves between sites and conformers are taken to be faster than the step. One calculator jumped between all these structures, which is the likely cause of any warning on its trajectory's energy.", "known_errors": ["Against 15 barriers of small molecules on Ru, Rh, Ir and NiAl, derived from measurements (three are those of functionals that match molecular beams, one of them RPBE), the mean absolute error was 0.41 eV (46% of the mean size) in rev-vdW-DF2, 0.50 (55%) in r²SCAN+rVV10, 0.35 (39%) in optB88-vdW and 0.16 (18%) in RPBE. On average rev-vdW-DF2 put the 7 from the gas 0.56 eV (77%) too low, the 5 splittings on the surface 0.29 eV (31%) too low and the 3 recombinations 0.28 eV (22%) too high. In rev-vdW-DF2, 29 differences between them of over 0.2 eV (0.87 on average) were 58% off, and 86% had the right sign. So rev-vdW-DF2 missed our pass mark (0.2 eV and 25%, with differences under 50% off and 85% right in sign). RPBE met it. Trends between faces are barely tested. No measured case had a halogen, a precursor or a large ligand, or was on Mo or a silicide.", "In all 26 whole reactions that were checked against tabulated enthalpies (of metal halides, carbonyls and RuO₄), all four methods put the way from the gaseous precursor to the film too far uphill, by a mean 1.6 to 1.9 eV a molecule (47% to 57% of the mean size). Their spread doesn't show this error, and how it's shared among the steps is unknown.", "A random 162 steps were searched again on PET-MAD alone, about three times as hard and from another seed. In rev-vdW-DF2 its top was over 0.1 eV lower (about 14% of a typical barrier) in 24, and that much higher in 11. Only 10 of the lower ones were converged saddles that lead to the products, and those were at most 0.5 eV lower.", "As a test of the program alone, VASP made r²SCAN+rVV10 single points on the same structures for 1099 steps of smaller fragments without spin. Its barriers differed from our DFT code's by a mean 0.004 eV (0.6% of their mean size), and by at most 0.03."], "outcome": "The top is a saddle that was converged on DFT's forces, with a negative curvature along its mode. DFT relaxations from its two sides gave the structures before and after it. Those could stop at 0.05 eV/Å, so either may be a shelf and no true minimum.", "top_above_the_reactants_eV": {"rev-vdW-DF2": 1.06, "r²SCAN+rVV10": 1.11, "optB88-vdW": 1.04, "RPBE": 0.83, "range": "0.28 eV, 28% of their mean size (0.07 eV without RPBE)"}, "reaction_energy_eV": {"rev-vdW-DF2": -0.1, "r²SCAN+rVV10": 0.01, "optB88-vdW": -0.1, "RPBE": -0.14, "range": "0.15 eV, of values near zero (0.11 eV without RPBE)", "signs": "too near zero to tell"}, "rates": {"about": "By transition-state theory, at kT/h over the highest in free energy of the top and the two sides, with no tunnelling, diffusion or count of equivalent paths. Where two fragments meet, a constant is per site, and is to be multiplied by both coverages. The adsorbate's atoms vibrate harmonically on a rigid slab, with imaginary modes and those under 50 cm⁻¹ raised to that, which understates the entropy of what is loosely bound.", "°C": [200, 300, 400], "forward": {"rev-vdW-DF2_zero_point_change_to_the_top_eV": -0.06, "rev-vdW-DF2_prefactor_over_the_top_at_300_°C_per_s": "3.7e+13", "log10_rate_constant_per_s": {"rev-vdW-DF2": [2.8, 4.7, 6.1], "r²SCAN+rVV10": [2.3, 4.3, 5.8], "optB88-vdW": [3.0, 4.9, 6.3], "RPBE": [5.3, 6.8, 7.9], "range": [3.0, 2.5, 2.1], "range_without_RPBE": [0.7, 0.6, 0.5]}}, "backward": {"rev-vdW-DF2_zero_point_change_to_the_top_eV": -0.06, "rev-vdW-DF2_prefactor_over_the_top_at_300_°C_per_s": "2.2e+13", "log10_rate_constant_per_s": {"rev-vdW-DF2": [1.6, 3.7, 5.2], "r²SCAN+rVV10": [2.2, 4.2, 5.6], "optB88-vdW": [1.8, 3.9, 5.3], "RPBE": [3.7, 5.4, 6.6], "range": [2.1, 1.7, 1.4], "range_without_RPBE": [0.6, 0.5, 0.4]}}}, "in_rev-vdW-DF2": {"apart": {"Ti(cyclo[CCHCHCHCH])(Cp)*": "Ti to 1 Si and 1 Ti; C to 1 Si and 1 Ti", "Ti(Cp)*": "Ti to 4 Si and 1 Ti", "cyclo[CCHCHCHCH]*": "C to 1 Si and 1 Ti; C to 1 Ti (×4)"}, "along_the_path": {"before": {"eV_against_the_top_on_the_structures_mesh": -0.34, "parting_Ti1–C12_Å": 2.3, "bonded": "Ti to 3 Si and 1 Ti; C to 1 Si and 1 Ti"}, "top": {"eV_against_the_top_on_the_structures_mesh": 0.0, "parting_Ti1–C12_Å": 2.88, "bonded": "Ti to 3 Si and 2 Ti; C to 1 Si and 1 Ti; C to 1 Si"}, "after": {"eV_against_the_top_on_the_structures_mesh": -0.74, "parting_Ti1–C12_Å": 4.3, "bonded": "Ti to 4 Si and 2 Ti; C to 1 Si and 1 Ti"}}, "at_the_top": {"bonds_to_the_slab_Å": {"Ti1–Si(s)": [2.55, 2.69, 2.82], "Ti1–Ti(s)": [3.03, 3.09], "C12–Si(s)": [1.96], "C12–Ti(s)": [2.32], "C13–Si(s)": [2.39]}, "own_bonds_Å": {"Ti1–C2": 2.35, "Ti1–C4": 2.32, "C2–C4": 1.42, "Ti1–C6": 2.35, "C4–C6": 1.42, "Ti1–C8": 2.39, "C6–C8": 1.43, "Ti1–C10": 2.4, "C2–C10": 1.42, "C8–C10": 1.42, "C12–C13": 1.49, "C13–C15": 1.39, "C15–C17": 1.42, "C12–C19": 1.46, "C17–C19": 1.39}, "bader_charge_e": -0.22, "bader_charges_e": {"Ti1": 1.33, "C2": -0.16, "C4": -0.15, "C6": -0.15, "C8": -0.15, "C10": -0.14, "C12": -0.92, "C13": -0.16, "C15": -0.05, "C17": -0.06, "C19": -0.07}, "work_function_eV": {"clean": 4.68, "with_it": 4.31}, "d_band_centre_of_the_bonded_atoms_when_clean_eV": 1.08, "largest_move_of_a_slab_atom_Å": 0.33, "wavenumbers_cm-1": "91i 48 53 65 81 126 133 144 167 171 198 298 303 323 375 572 589 592 610 734 738 786 792 809 810 813 823 827 862 885 891 902 953 999 1003 1035 1041 1050 1050 1095 1114 1115 1245 1259 1327 1348 1354 1392 1416 1418 1454 3088 3099 3114 3127 3129 3133 3143 3147 3153", "structure_Å": "Ti1 0.00 0.00 1.10; C2 0.10 -1.03 3.20; H3 -0.46 -1.95 3.39; C4 -0.40 0.29 3.36; H5 -1.40 0.57 3.68; C6 0.64 1.20 3.02; H7 0.58 2.29 3.08; C8 1.78 0.44 2.64; H9 2.74 0.83 2.32; C10 1.45 -0.94 2.77; H11 2.12 -1.77 2.56; C12 -2.81 0.59 1.24; C13 -3.18 -0.65 1.98; H14 -2.99 -1.66 1.62; C15 -3.72 -0.30 3.22; H16 -4.06 -1.00 3.98; C17 -3.76 1.12 3.31; H18 -4.16 1.69 4.15; C19 -3.25 1.66 2.14; H20 -3.21 2.72 1.88; Ti(s) 0.79 -0.02 -1.82; Ti(s) -2.10 1.00 -0.93; Si(s) -1.36 -1.37 -0.78; Si(s) 0.51 -2.58 0.07; Si(s) 0.07 2.31 0.03; Si(s) -4.36 0.22 0.09"}}, "notes": ["Whatever has over nine atoms other than H is in a wider cell than the rest. Each energy is taken against its own cell's clean slab."], "doubts": ["Some of these results are doubtful; see the notes after them."], "notes_on_the_results": {"doubts": ["cyclo[CCHCHCHCH]* moves an atom of the slab by 1.14 Å, so it doesn't simply lie on the face as that was cut."]}, "run_times": ["a search for a fragment's poses with the learned potential PET-MAD (116 atoms): 859 s on 16 vCPUs (Intel Xeon).", "a search for a step's saddles with the learned potential PET-MAD (116 atoms): 2,103 s on 16 vCPUs (Intel Xeon).", "rev-vdW-DF2 search for a saddle and its ends in our DFT code, with the learned potential PET-MAD choosing the steps, 2 runs (116 atoms): 218 to 996 s each on 16 vCPUs (AMD EPYC).", "rev-vdW-DF2 relaxation of a slab in our DFT code (96 atoms): 48 s on 16 vCPUs (AMD EPYC).", "rev-vdW-DF2 single point on a slab in our DFT code, with a search for lower electronic states, 3 runs (96 to 116 atoms): 31 to 463 s each on 16 vCPUs (AMD EPYC, Intel Xeon).", "r²SCAN+rVV10 single point on a slab in our DFT code, with a search for lower electronic states, 2 runs (96 to 116 atoms): 101 to 117 s each on 16 vCPUs (AMD EPYC).", "optB88-vdW single point on a slab in our DFT code, with a search for lower electronic states, 2 runs (96 to 116 atoms): 30 to 62 s each on 16 vCPUs (AMD EPYC, Intel Xeon).", "RPBE single point on a slab in our DFT code, with a search for lower electronic states, 2 runs (96 to 116 atoms): 22 to 27 s each on 16 vCPUs (AMD EPYC).", "searches for saddles and their ends with a learned potential, and not DFT (116 atoms): 20 s on one shared H100.", "rev-vdW-DF2 force constants of an adsorbate by finite differences in our DFT code, 4 runs (116 atoms): 585 to 2,029 s each on 16 vCPUs (AMD EPYC, Intel Xeon)."]}